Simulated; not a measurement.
{"material": "amorphous B₀.₆Nd₀.₄O₁.₅ on GaN", "family": "amorphous insulators on GaN and silicon carbide", "design": {"channel": "GaN", "host": "B", "guest": "Nd", "share": 0.4, "nitrogen": 0}, "what": "one cell of amorphous B₀.₆Nd₀.₄O₁.₅", "formula": "Nd18B28O69", "method": "Quenched from the melt with the learned potential PET-MAD, which also gave the vibrations, and relaxed with its cell in r²SCAN (our DFT code). The gap with vibrations is from one snapshot, so its difference from the gap at rest is noisy. A gap is at Γ. It passes over one filled level for every 20 anions, and up to as many empty ones that are spread over fewer than ten atoms. The optical permittivity is from r²SCAN in VASP.", "check_against_measurements": {"summary": "Barriers for holes were compared with 18 photoemission values from three groups, mostly of simple oxides on GaN. A change of insulator within one group's values was 0.63 eV off, against 1.03 eV for predicting no change, but among the metal oxides alone it was hardly better than predicting no change. Barriers for electrons failed the same check (1.6 eV off, no better than no change), and oxynitrides, the interface's own dipole and the other properties are unchecked.", "properties": {"barrier for holes": {"bar": "missed, with an error in a change of 0.63 eV, where 0.5 was allowed and predicting no change gives 1.03", "least_change_taken_as_resolved": "0.65 eV"}}, "failed": {"barrier for electrons": "an error in a change of 1.63 eV, against a bar of 0.50 and 1.60 for predicting no change"}}, "known_limit": "Against 12 measured cases on GaN and SiC, ten of this method's conduction edges were within about 0.8 eV, as often high as low. MgO's was about 3 eV too low, and that of an oxide of Al and Ti 1.5 eV too high. So a change in the barrier for electrons between insulators was no better than predicting none. Where our DFT code holds a lanthanide's 4f shell in the core, it uses pslibrary's PAW files with an added f projector. That projector was set by agreement with VASP, so a repeat in VASP isn't wholly independent.", "caveats": ["The learned potential treated Nd as La. DFT has Nd with its 4f shell in the core, so the edges leave out any 4f levels.", "By our own rule, a cell is partly crystallised if its cations' strongest Bragg peak is over half a perfect crystal's. Glassy ones have 0.15 to 0.4 of it, and some lie between.", "The hybrid's gaps of these glasses can miss those of real films by about 2 eV either way. Silica's is 9.9 eV against a measured 8.9 (Afanas'ev and Stesmans, 2000), and MgO's barriers on GaN are 2.3 eV for holes and 0.1 for electrons, against a measured 1.2 and 2.8 (Supardan and colleagues, 2019)."], "quench_ps": 14.7, "partly_crystallised": false, "density_g_cm3": 4.494, "optical_permittivity_zz": 3.083, "gap_ev": {"r2scan": 4.776, "hse06": 5.892, "dielectric_dependent_pbe0": 7.362, "dielectric_dependent_pbe0_with_vibrations": 6.713}, "cations": {"B": {"anions_around": 3.0, "median_bond_angstrom": 1.378}, "Nd": {"anions_around": 7.944, "median_bond_angstrom": 2.489}}, "largest_force_left_ev_angstrom": 0.016, "structure_from_learned_potential": {"lattice_angstrom": [[11.628, 0.0, 0.0], [0.0, 11.628, 0.0], [0.0, 0.0, 11.628]], "sites_fractional": [["O", 0.5405, 0.9982, 0.206], ["Nd", 0.5359, 0.6411, 0.3696], ["Nd", 0.032, 0.5232, 0.7504], ["O", 0.6339, 0.5184, 0.4967], ["O", 0.6162, 0.1929, 0.8169], ["O", 0.2202, 0.4214, 0.4389], ["O", 0.372, 0.7714, 0.6525], ["B", 0.7689, 0.1614, 0.102], ["O", 0.0321, 0.1188, 0.3993], ["O", 0.3282, 0.6702, 0.3012], ["O", 0.21, 0.8888, 0.6735], ["O", 0.3808, 0.0785, 0.6487], ["O", 0.6546, 0.0985, 0.6342], ["O", 0.4416, 0.4597, 0.2301], ["O", 0.3674, 0.4627, 0.5742], ["Nd", 0.263, 0.2287, 0.7655], ["Nd", 0.3657, 0.8305, 0.0896], ["O", 0.3518, 0.8847, 0.8227], ["O", 0.0745, 0.1826, 0.0582], ["Nd", 0.4999, 0.1274, 0.042], ["B", 0.9927, 0.0569, 0.3065], ["B", 0.9141, 0.7386, 0.8324], ["Nd", 0.735, 0.9021, 0.2168], ["Nd", 0.0636, 0.2826, 0.5072], ["B", 0.8557, 0.2821, 0.6522], ["O", 0.6735, 0.5421, 0.9097], ["B", 0.4693, 0.9048, 0.8438], ["B", 0.173, 0.4378, 0.9575], ["B", 0.9082, 0.3249, 0.173], ["O", 0.6925, 0.7701, 0.3828], ["O", 0.1191, 0.5489, 0.955], ["O", 0.7076, 0.7318, 0.0776], ["O", 0.8769, 0.0401, 0.2951], ["O", 0.8587, 0.2572, 0.5393], ["O", 0.2633, 0.4226, 0.0274], ["B", 0.4256, 0.4406, 0.6764], ["O", 0.9742, 0.0603, 0.8432], ["O", 0.1154, 0.6576, 0.1261], ["O", 0.8675, 0.5571, 0.2582], ["Nd", 0.0678, 0.8003, 0.2975], ["O", 0.1756, 0.4132, 0.6367], ["B", 0.3102, 0.8475, 0.7202], ["O", 0.011, 0.6073, 0.5627], ["O", 0.9607, 0.0132, 0.6412], ["B", 0.7719, 0.8137, 0.4557], ["O", 0.191, 0.9481, 0.9964], ["O", 0.9234, 0.8196, 0.1598], ["O", 0.9232, 0.3643, 0.7004], ["Nd", 0.263, 0.092, 0.3005], ["B", 0.5422, 0.0289, 0.3199], ["B", 0.3411, 0.7838, 0.3399], ["B", 0.1991, 0.9058, 0.5537], ["O", 0.8339, 0.7014, 0.752], ["O", 0.5472, 0.7586, 0.2003], ["O", 0.7332, 0.3464, 0.8904], ["Nd", 0.9613, 0.8106, 0.6151], ["O", 0.2958, 0.1195, 0.9256], ["B", 0.5927, 0.7192, 0.101], ["B", 0.2534, 0.4347, 0.5502], ["O", 0.1716, 0.2714, 0.2258], ["O", 0.283, 0.6633, 0.0047], ["Nd", 0.5258, 0.9478, 0.5544], ["Nd", 0.216, 0.4982, 0.2542], ["O", 0.2612, 0.9935, 0.5036], ["O", 0.8869, 0.823, 0.4212], ["B", 0.5765, 0.5411, 0.5905], ["B", 0.7588, 0.4644, 0.9054], ["O", 0.5504, 0.8879, 0.7613], ["O", 0.8678, 0.3534, 0.2788], ["O", 0.8771, 0.7904, 0.9304], ["O", 0.0272, 0.725, 0.8034], ["O", 0.7464, 0.8664, 0.5589], ["Nd", 0.6646, 0.7425, 0.8626], ["O", 0.8541, 0.2524, 0.099], ["B", 0.0962, 0.2639, 0.1375], ["O", 0.5422, 0.4632, 0.6753], ["Nd", 0.8997, 0.6371, 0.0801], ["O", 0.4497, 0.0605, 0.3843], ["O", 0.8746, 0.4868, 0.9183], ["Nd", 0.4444, 0.5109, 0.9397], ["O", 0.469, 0.6562, 0.7952], ["O", 0.3226, 0.0444, 0.1114], ["O", 0.3748, 0.4018, 0.773], ["Nd", 0.9941, 0.9675, 0.0277], ["O", 0.8072, 0.0574, 0.0628], ["B", 0.894, 0.4644, 0.3194], ["O", 0.5189, 0.6867, 0.0158], ["O", 0.1242, 0.8447, 0.4933], ["B", 0.0191, 0.5674, 0.4538], ["O", 0.2528, 0.1932, 0.5368], ["B", 0.4557, 0.693, 0.688], ["O", 0.7983, 0.2089, 0.7294], ["O", 0.1258, 0.3641, 0.878], ["O", 0.0728, 0.0044, 0.2359], ["O", 0.9558, 0.4665, 0.4226], ["O", 0.0691, 0.1765, 0.707], ["B", 0.0028, 0.0792, 0.7296], ["B", 0.686, 0.1629, 0.7229], ["B", 0.2604, 0.0421, 0.0071], ["B", 0.1756, 0.6308, 0.0281], ["O", 0.4982, 0.9302, 0.9552], ["B", 0.6264, 0.2927, 0.885], ["O", 0.0154, 0.3659, 0.1352], ["O", 0.5291, 0.6558, 0.5997], ["Nd", 0.8172, 0.0667, 0.4914], ["O", 0.5355, 0.3232, 0.9489], ["O", 0.4254, 0.8071, 0.4178], ["O", 0.645, 0.0119, 0.3821], ["Nd", 0.945, 0.2587, 0.9016], ["B", 0.4403, 0.3507, 0.2209], ["O", 0.0865, 0.6118, 0.3698], ["O", 0.663, 0.1907, 0.1289], ["B", 0.3025, 0.0921, 0.565], ["O", 0.4261, 0.2445, 0.2114], ["O", 0.2775, 0.8667, 0.2816]]}, "structure_after_r2scan": {"lattice_angstrom": [[11.191, 0.35, -0.148], [0.35, 11.507, -0.273], [-0.148, -0.273, 11.506]], "sites_fractional": [["O", 0.5437, 0.0151, 0.2125], ["Nd", 0.5454, 0.6422, 0.3607], ["Nd", 0.0206, 0.5268, 0.7492], ["O", 0.6362, 0.4953, 0.4689], ["O", 0.6186, 0.1939, 0.8371], ["O", 0.196, 0.426, 0.4434], ["O", 0.3855, 0.7829, 0.6458], ["B", 0.7738, 0.1308, 0.0888], ["O", 0.0379, 0.1306, 0.3913], ["O", 0.315, 0.6769, 0.3254], ["O", 0.2098, 0.8959, 0.6821], ["O", 0.3748, 0.0735, 0.6538], ["O", 0.6555, 0.097, 0.6462], ["O", 0.4546, 0.4807, 0.2361], ["O", 0.3612, 0.4591, 0.5707], ["Nd", 0.2697, 0.2355, 0.7667], ["Nd", 0.3574, 0.8623, 0.0713], ["O", 0.361, 0.8851, 0.8322], ["O", 0.1265, 0.1786, 0.0437], ["Nd", 0.4877, 0.1419, 0.052], ["B", 0.9845, 0.0637, 0.3038], ["B", 0.9258, 0.7376, 0.8331], ["Nd", 0.7362, 0.8986, 0.2233], ["Nd", 0.0468, 0.2937, 0.5125], ["B", 0.8442, 0.2867, 0.6505], ["O", 0.6638, 0.5376, 0.9054], ["B", 0.4812, 0.9129, 0.8514], ["B", 0.1716, 0.4496, 0.9589], ["B", 0.9138, 0.2874, 0.157], ["O", 0.7093, 0.7528, 0.3757], ["O", 0.1144, 0.5634, 0.9499], ["O", 0.7086, 0.7304, 0.0782], ["O", 0.8649, 0.0506, 0.3021], ["O", 0.8429, 0.2518, 0.5375], ["O", 0.2631, 0.4387, 0.0362], ["B", 0.4341, 0.4338, 0.6672], ["O", 0.9602, 0.0585, 0.8513], ["O", 0.1225, 0.65, 0.1371], ["O", 0.8273, 0.5273, 0.2347], ["Nd", 0.0815, 0.8011, 0.3006], ["O", 0.1707, 0.4137, 0.6449], ["B", 0.3178, 0.8534, 0.7244], ["O", 0.9968, 0.5975, 0.55], ["O", 0.9631, 0.0053, 0.646], ["B", 0.777, 0.8114, 0.4527], ["O", 0.1859, 0.9733, 0.9951], ["O", 0.9288, 0.8121, 0.166], ["O", 0.9204, 0.3681, 0.6912], ["Nd", 0.2502, 0.0956, 0.3111], ["B", 0.5374, 0.0326, 0.3303], ["B", 0.3452, 0.7926, 0.3413], ["B", 0.1949, 0.9025, 0.561], ["O", 0.8473, 0.6862, 0.7528], ["O", 0.5371, 0.7627, 0.1966], ["O", 0.7411, 0.3424, 0.9241], ["Nd", 0.9612, 0.8015, 0.6145], ["O", 0.3022, 0.137, 0.9289], ["B", 0.5874, 0.727, 0.0955], ["B", 0.2425, 0.4351, 0.5532], ["O", 0.1842, 0.2856, 0.2251], ["O", 0.2779, 0.6834, 0.0032], ["Nd", 0.5288, 0.9458, 0.5623], ["Nd", 0.2242, 0.5029, 0.2622], ["O", 0.2453, 0.9912, 0.5069], ["O", 0.8891, 0.8462, 0.42], ["B", 0.5814, 0.5204, 0.5666], ["B", 0.7584, 0.4615, 0.915], ["O", 0.5644, 0.8881, 0.7687], ["O", 0.865, 0.3244, 0.2581], ["O", 0.8836, 0.7815, 0.9361], ["O", 0.0407, 0.7375, 0.7977], ["O", 0.7466, 0.8533, 0.5635], ["Nd", 0.6726, 0.7367, 0.8665], ["O", 0.8864, 0.1902, 0.0897], ["B", 0.1195, 0.2655, 0.128], ["O", 0.5542, 0.4458, 0.6522], ["Nd", 0.9041, 0.6282, 0.0934], ["O", 0.4409, 0.0665, 0.3958], ["O", 0.8768, 0.4885, 0.92], ["Nd", 0.445, 0.524, 0.9325], ["O", 0.4732, 0.647, 0.7791], ["O", 0.312, 0.0728, 0.1231], ["O", 0.3915, 0.3994, 0.7681], ["Nd", 0.9873, 0.9502, 0.0241], ["O", 0.7889, 0.0142, 0.0661], ["B", 0.872, 0.4417, 0.2986], ["O", 0.515, 0.7056, 0.0005], ["O", 0.1277, 0.8286, 0.5009], ["B", 0.9964, 0.5595, 0.4364], ["O", 0.2425, 0.1948, 0.5402], ["B", 0.4628, 0.687, 0.6733], ["O", 0.791, 0.2273, 0.7357], ["O", 0.1276, 0.3714, 0.8782], ["O", 0.063, 0.0046, 0.2273], ["O", 0.9359, 0.4557, 0.4046], ["O", 0.0667, 0.17, 0.7273], ["B", 0.0003, 0.0726, 0.7406], ["B", 0.684, 0.1679, 0.7359], ["B", 0.2338, 0.0865, 0.018], ["B", 0.1773, 0.6385, 0.0316], ["O", 0.5094, 0.9475, 0.963], ["B", 0.6293, 0.2926, 0.9142], ["O", 0.0106, 0.3435, 0.1119], ["O", 0.5324, 0.6409, 0.5812], ["Nd", 0.8145, 0.0583, 0.4998], ["O", 0.5308, 0.3363, 0.9685], ["O", 0.4377, 0.8175, 0.4152], ["O", 0.6421, 0.0005, 0.3965], ["Nd", 0.9554, 0.2625, 0.8968], ["B", 0.4675, 0.3698, 0.2329], ["O", 0.0509, 0.6075, 0.3474], ["O", 0.6759, 0.1974, 0.0981], ["B", 0.2913, 0.0895, 0.5683], ["O", 0.4576, 0.263, 0.2306], ["O", 0.2806, 0.8737, 0.2733]]}, "run_times": ["r²SCAN and HSE06 on the channel's crystal in our DFT code (4 atoms): 11 s on 16 vCPUs (Intel Xeon).", "melt, quench and vibrations of the glass with PET-MAD, 6 runs (115 atoms): 2,165 to 6,519 s each on 4 vCPUs (AMD EPYC).", "r²SCAN relaxation of the glass in our DFT code, 6 runs (115 atoms): 483 to 1,051 s each on 16 vCPUs (Intel Xeon).", "levels of the glass in our DFT code, once with HSE06 and twice with dielectric-dependent PBE0, 6 runs (115 atoms): 318 to 450 s each on 16 vCPUs (Intel Xeon).", "melt and quench of the insulator on the channel with PET-MAD, 10 runs (297 atoms): 1,228 to 1,714 s each on 16 vCPUs (AMD EPYC).", "r²SCAN relaxation of the stack in our DFT code, 10 runs (387 atoms): 677 to 1,624 s each on 16 vCPUs (Intel Xeon)."]}